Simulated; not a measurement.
{"formula": "Y3AlS6", "space_group": "Cmc2_1", "property": "infrared spectrum", "method": {"name": "r²SCAN, from the harmonic vibrations at Γ and the Born charges", "program": "dft", "known_error": "In our tests of r²SCAN on 200 measured infrared and Raman lines of 41 crystals, half of the frequencies were within 1.6% and nine in ten within 7%, soft ones worst, but no intensity was compared with a measurement."}, "notes": ["By symmetry, the optical modes are 13A2, seen in Raman spectra alone; and 16A1 + 12B1 + 16B2, seen in both Raman and infrared spectra.", "Only a few kinds of bond are examined in naming a mode's motion, so it may also stretch others.", "The lines are at their harmonic, transverse frequencies. Stability away from Γ wasn't calculated. Intensities are areas, averaged over directions and for a mole of the formula as it's written. A relative one has the largest as 100, and is null where symmetry forbids the line. Brackets give the direction of the field that is absorbed. Only the main shares of the kinetic energy are given.", "The remaining notes are on the crystal's structure and ground state.", "The gap in r²SCAN is typically 20 to 30% too narrow, by our tests."], "caution": "Some of these results are doubtful; see the notes after them.", "values": {"infrared_active_lines": 44, "strongest_line_cm-1": 455, "its_intensity_km_per_mol": 474, "total_intensity_km_per_mol": 5087, "highest_polar_longitudinal_frequency_cm-1": 484, "lines": [{"frequency_cm-1": 86, "symmetry": "A1 (∥ c)", "relative_intensity": 0, "raman_active": true, "kinetic_energy": "Y 66%, S 33%"}, {"frequency_cm-1": 89, "symmetry": "B1 (∥ a)", "relative_intensity": 0, "raman_active": true, "kinetic_energy": "Y 82%, S 18%"}, {"frequency_cm-1": 89, "symmetry": "A2", "relative_intensity": null, "raman_active": true, "kinetic_energy": "Y 72%, S 24%"}, {"frequency_cm-1": 95, "symmetry": "B2 (∥ b)", "relative_intensity": 1, "raman_active": true, "kinetic_energy": "Y 80%, S 18%"}, {"frequency_cm-1": 96, "symmetry": "A2", "relative_intensity": null, "raman_active": true, "kinetic_energy": "Y 81%, S 19%"}, {"frequency_cm-1": 102, "symmetry": "B1 (∥ a)", "relative_intensity": 1, "raman_active": true, "kinetic_energy": "Y 80%, S 18%"}, {"frequency_cm-1": 109, "symmetry": "A1 (∥ c)", "relative_intensity": 0, "raman_active": true, "kinetic_energy": "Y 78%, S 21%"}, {"frequency_cm-1": 118, "symmetry": "A2", "relative_intensity": null, "raman_active": true, "kinetic_energy": "Y 63%, S 24%"}, {"frequency_cm-1": 120, "symmetry": "B2 (∥ b)", "relative_intensity": 1, "raman_active": true, "kinetic_energy": "Y 87%"}, {"frequency_cm-1": 123, "symmetry": "A1 (∥ c)", "relative_intensity": 7, "raman_active": true, "kinetic_energy": "Y 42%, S 41%, Al 17%"}, {"frequency_cm-1": 124, "symmetry": "A2", "relative_intensity": null, "raman_active": true, "kinetic_energy": "Y 75%, S 24%"}, {"frequency_cm-1": 136, "symmetry": "B2 (∥ b)", "relative_intensity": 3, "raman_active": true, "kinetic_energy": "S 48%, Y 32%, Al 20%", "motion": "shifts AlS₄ groups"}, {"frequency_cm-1": 139, "symmetry": "A1 (∥ c)", "relative_intensity": 21, "raman_active": true, "kinetic_energy": "S 50%, Y 40%"}, {"frequency_cm-1": 142, "symmetry": "B1 (∥ a)", "relative_intensity": 24, "raman_active": true, "kinetic_energy": "S 51%, Y 26%, Al 23%"}, {"frequency_cm-1": 143, "symmetry": "B2 (∥ b)", "relative_intensity": 8, "raman_active": true, "kinetic_energy": "Y 74%, S 25%"}, {"frequency_cm-1": 144, "symmetry": "A2", "relative_intensity": null, "raman_active": true, "kinetic_energy": "S 51%, Y 37%"}, {"frequency_cm-1": 169, "symmetry": "B2 (∥ b)", "relative_intensity": 37, "raman_active": true, "kinetic_energy": "S 44%, Y 33%, Al 23%"}, {"frequency_cm-1": 169, "symmetry": "A1 (∥ c)", "relative_intensity": 0, "raman_active": true, "kinetic_energy": "Y 64%, S 35%"}, {"frequency_cm-1": 176, "symmetry": "A1 (∥ c)", "relative_intensity": 0, "raman_active": true, "kinetic_energy": "S 87%"}, {"frequency_cm-1": 176, "symmetry": "B1 (∥ a)", "relative_intensity": 27, "raman_active": true, "kinetic_energy": "S 88%", "motion": "stretches Y–S"}, {"frequency_cm-1": 181, "symmetry": "A2", "relative_intensity": null, "raman_active": true, "kinetic_energy": "S 83%", "motion": "stretches Y–S"}, {"frequency_cm-1": 184, "symmetry": "B1 (∥ a)", "relative_intensity": 24, "raman_active": true, "kinetic_energy": "S 52%, Y 47%"}, {"frequency_cm-1": 199, "symmetry": "A1 (∥ c)", "relative_intensity": 0, "raman_active": true, "kinetic_energy": "S 52%, Y 31%, Al 16%"}, {"frequency_cm-1": 201, "symmetry": "A2", "relative_intensity": null, "raman_active": true, "kinetic_energy": "S 86%", "motion": "turns AlS₄ groups"}, {"frequency_cm-1": 205, "symmetry": "B1 (∥ a)", "relative_intensity": 0, "raman_active": true, "kinetic_energy": "S 77%, Y 22%", "motion": "stretches Y–S"}, {"frequency_cm-1": 209, "symmetry": "B2 (∥ b)", "relative_intensity": 12, "raman_active": true, "kinetic_energy": "Y 64%, S 33%", "motion": "stretches Y–S"}, {"frequency_cm-1": 209, "symmetry": "A1 (∥ c)", "relative_intensity": 40, "raman_active": true, "kinetic_energy": "S 69%, Y 29%", "motion": "stretches Y–S"}, {"frequency_cm-1": 216, "symmetry": "B1 (∥ a)", "relative_intensity": 10, "raman_active": true, "kinetic_energy": "S 85%", "motion": "stretches Y–S"}, {"frequency_cm-1": 220, "symmetry": "B2 (∥ b)", "relative_intensity": 89, "raman_active": true, "kinetic_energy": "S 83%, Y 17%", "motion": "turns AlS₄ groups"}, {"frequency_cm-1": 222, "symmetry": "A2", "relative_intensity": null, "raman_active": true, "kinetic_energy": "S 94%", "motion": "stretches Y–S"}, {"frequency_cm-1": 226, "symmetry": "B1 (∥ a)", "relative_intensity": 35, "raman_active": true, "kinetic_energy": "S 82%, Y 17%", "motion": "stretches Y–S"}, {"frequency_cm-1": 228, "symmetry": "B1 (∥ a)", "relative_intensity": 65, "raman_active": true, "kinetic_energy": "S 80%, Y 20%", "motion": "stretches Y–S"}, {"frequency_cm-1": 229, "symmetry": "B2 (∥ b)", "relative_intensity": 4, "raman_active": true, "kinetic_energy": "S 83%, Y 17%", "motion": "stretches Y–S"}, {"frequency_cm-1": 230, "symmetry": "A1 (∥ c)", "relative_intensity": 55, "raman_active": true, "kinetic_energy": "S 61%, Y 38%", "motion": "stretches Y–S"}, {"frequency_cm-1": 230, "symmetry": "A2", "relative_intensity": null, "raman_active": true, "kinetic_energy": "S 76%, Y 23%", "motion": "stretches Y–S"}, {"frequency_cm-1": 235, "symmetry": "A2", "relative_intensity": null, "raman_active": true, "kinetic_energy": "S 95%"}, {"frequency_cm-1": 238, "symmetry": "A1 (∥ c)", "relative_intensity": 64, "raman_active": true, "kinetic_energy": "S 79%, Y 20%", "motion": "stretches Y–S"}, {"frequency_cm-1": 244, "symmetry": "B2 (∥ b)", "relative_intensity": 62, "raman_active": true, "kinetic_energy": "S 78%", "motion": "stretches Y–S"}, {"frequency_cm-1": 252, "symmetry": "A1 (∥ c)", "relative_intensity": 4, "raman_active": true, "kinetic_energy": "S 87%", "motion": "stretches Y–S"}, {"frequency_cm-1": 252, "symmetry": "B2 (∥ b)", "relative_intensity": 10, "raman_active": true, "kinetic_energy": "S 89%", "motion": "stretches Y–S"}, {"frequency_cm-1": 261, "symmetry": "A2", "relative_intensity": null, "raman_active": true, "kinetic_energy": "S 87%", "motion": "bends AlS₄ groups"}, {"frequency_cm-1": 264, "symmetry": "B1 (∥ a)", "relative_intensity": 74, "raman_active": true, "kinetic_energy": "S 79%, Y 17%", "motion": "stretches Y–S"}, {"frequency_cm-1": 268, "symmetry": "B2 (∥ b)", "relative_intensity": 0, "raman_active": true, "kinetic_energy": "S 92%"}, {"frequency_cm-1": 275, "symmetry": "A1 (∥ c)", "relative_intensity": 35, "raman_active": true, "kinetic_energy": "S 83%", "motion": "bends AlS₄ groups"}, {"frequency_cm-1": 298, "symmetry": "B2 (∥ b)", "relative_intensity": 7, "raman_active": true, "kinetic_energy": "S 87%", "motion": "bends AlS₄ groups"}, {"frequency_cm-1": 303, "symmetry": "B1 (∥ a)", "relative_intensity": 20, "raman_active": true, "kinetic_energy": "S 88%", "motion": "stretches Y–S"}, {"frequency_cm-1": 329, "symmetry": "A1 (∥ c)", "relative_intensity": 29, "raman_active": true, "kinetic_energy": "S 88%", "motion": "stretches Y–S"}, {"frequency_cm-1": 335, "symmetry": "A2", "relative_intensity": null, "raman_active": true, "kinetic_energy": "S 95%", "motion": "stretches Y–S"}, {"frequency_cm-1": 347, "symmetry": "B2 (∥ b)", "relative_intensity": 0, "raman_active": true, "kinetic_energy": "S 96%", "motion": "stretches Y–S"}, {"frequency_cm-1": 350, "symmetry": "A1 (∥ c)", "relative_intensity": 26, "raman_active": true, "kinetic_energy": "S 96%", "motion": "stretches Al–S symmetrically"}, {"frequency_cm-1": 351, "symmetry": "B2 (∥ b)", "relative_intensity": 0, "raman_active": true, "kinetic_energy": "S 93%", "motion": "stretches Al–S"}, {"frequency_cm-1": 410, "symmetry": "B2 (∥ b)", "relative_intensity": 83, "raman_active": true, "kinetic_energy": "Al 56%, S 44%", "motion": "stretches Al–S antisymmetrically"}, {"frequency_cm-1": 424, "symmetry": "A1 (∥ c)", "relative_intensity": 2, "raman_active": true, "kinetic_energy": "Al 58%, S 41%", "motion": "stretches Al–S antisymmetrically"}, {"frequency_cm-1": 428, "symmetry": "B1 (∥ a)", "relative_intensity": 86, "raman_active": true, "kinetic_energy": "Al 56%, S 44%", "motion": "stretches Al–S antisymmetrically"}, {"frequency_cm-1": 442, "symmetry": "A2", "relative_intensity": null, "raman_active": true, "kinetic_energy": "Al 57%, S 42%", "motion": "stretches Al–S antisymmetrically"}, {"frequency_cm-1": 455, "symmetry": "A1 (∥ c)", "relative_intensity": 100, "raman_active": true, "kinetic_energy": "Al 63%, S 37%", "motion": "stretches Al–S antisymmetrically"}, {"frequency_cm-1": 465, "symmetry": "B2 (∥ b)", "relative_intensity": 0, "raman_active": true, "kinetic_energy": "Al 64%, S 35%", "motion": "stretches Al–S antisymmetrically"}]}, "structure": {"cell": {"a": 10.691, "b": 13.279, "c": 6.44}, "sites": [["Y", "4a", 0, 0.0988, 0], ["Y", "8b", 0.1846, 0.3997, 0.0864], ["Al", "4a", 0, 0.2995, 0.6271], ["S", "4a", 0, 0.2837, 0.2795], ["S", "4a", 0, 0.4575, 0.7654], ["S", "8b", 0.1627, 0.0296, 0.2924], ["S", "8b", 0.1635, 0.2333, 0.7988]], "relaxed_in": "r²SCAN", "starting_structure": "a calculated one from the Alexandria database"}, "ground_state": {"method": "r²SCAN", "program": "dft", "energy_above_hull_meV_per_atom": 0, "magnetic_order": "none"}, "notes_on_the_results": {"notes": ["The second strongest line, at 220 cm⁻¹, is 89% as strong as the strongest, so a small error could make them change places.", "The Born charges, as means over directions and each element's atoms, are 3.74 for Y, 2.54 for Al and −2.29 for S. A line's dipole needn't follow from the mean Born charges, since their principal values run from −3.02 to −1.83 for S."]}, "run_times": {"this_property": ["r²SCAN DFPT Γ-point phonons, permittivity and Born charges with their ground state (20 atoms, 48 k-points, further k-points of its own for the field's response): 93 s on 16 vCPUs (AMD EPYC)."]}}